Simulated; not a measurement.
{"compound": "VOF3", "formula": "F3OV", "g_per_mol": 123.9, "ligands_with_charges_guessed_from_their_bond_lengths": {"O": "[O-2]", "F": "[F-]"}, "crystal": "The start is a measured structure (Supeł et al., 2007, doi:10.1021/ic070333y; COD 4339753). As it's used here, it's in P2_1/c and is made of endless layers, with 4 F3OV in a primitive cell.", "method": "Plane-wave PAW DFT in VASP 6.6.1, at 520 eV, without spin–orbit coupling. rev-vdW-DF2 relaxed the crystal, with its cell and in its starting symmetry unless a mode at Γ proved clearly unstable, and the free molecule. r²SCAN-D4, r²SCAN+rVV10 and, in all but the dearest crystals, PBE0-D4 are single points on those structures. The compound is taken to stay this crystal and to evaporate whole: melting, other crystal forms, the loss of a ligand and decomposition weren't calculated, so a value doesn't show that it can be sublimed. Each molecule is in a cube that keeps it over 9 Å from its images, with a dipole correction. The crystal's k-mesh is 3×3×2 for its energies, in a primitive cell of 5.2×5.6×9.4 Å. PBE0's exact exchange is cut off at 7 Å in both phases. No other size of molecule was tried in the vapour. Every method shares rev-vdW-DF2's harmonic vibrations. The crystal has no thermal expansion or disorder, which overstates the entropy of sublimation and the pressure. The gas is ideal, with one conformer and any mirror image. Above its melting point the real pressure is the liquid's, which is lower. The vibrations come from finite differences, of 0.015 Å in the gas and 0.015 Å in the crystal, in a cell of 80 atoms at one k-point, with Phonopy and no dipole–dipole correction. Imaginary modes count as real, and none as under 8 cm⁻¹.", "known_errors": ["In a check against measurements, rev-vdW-DF2 met our marks for enthalpies and temperatures, but missed our mark for changes between like compounds. They're mostly halides, carbonyls, cyclopentadienyls and β-diketonates, with no amide or alkoxide. Some vibrations, single points and gases' shapes were redone after its first scores.", "On 69 measured crystals the enthalpy's mean error was 13% in rev-vdW-DF2, 13% in r²SCAN-D4, 19% in r²SCAN+rVV10 and 11% in PBE0-D4, with biases of +8%, +3%, +17% and +3%. Part of that is the measurements', as two of one compound differ by 13% on average, in the 39 that have several. In rev-vdW-DF2 the change between 92 like pairs was off by 14 kJ/mol (81% of its mean size), with the right sign in 40 of the 53 changes of 10 kJ/mol or more.", "On 29, the kelvins at which a measured pressure is reached were off by 8%, 12%, 8% and 12%, in that order of methods, and the pressures by a mean 1.0, 1.6, 1.0 and 1.7 powers of ten. For the 16 metal-organics, hypothetical packings included, log10 of the calculated pressure over the measured one averaged +1.2, +1.9, +0.1 and +2.4, and 9 M(acac)3's entropies of sublimation were 12 to 20% too high, which r²SCAN+rVV10's high enthalpies offset.", "Hypothetical packings were off by 24% in 25 enthalpies and 15% in 6 temperatures, in rev-vdW-DF2. The worst temperature, ZrBr4's, was off by -44%.", "A second DFT program, our DFT code, repeated 44 early crystals' static energies on the same structures. It differed by a mean 1.5% in r²SCAN+rVV10, but was always lower in rev-vdW-DF2: by 4 to 7% for compounds with carbon, and by up to 18% for halides.", "In small crystals, 680 eV (six tested) or finer grids (five) moved the static energies by 0.6% at most. Another 3 Å on the least vacuum and the mesh's least repeat (eleven) moved them by up to 0.3%, or 2% in SbI3. A larger cell for the vibrations moved six crystals' entropies by up to 1.6%, and their lowest optical modes by up to 7%, but in 39 whose first cell had forces of over 0.04 eV/Å it moved the entropy by up to 6%, and in 17 of those a low mode by 10 to 58%. ", "For a random 30 early molecules of over 35 atoms, a longer search of the gas's shapes, from another seed, gained at most 0.6 kJ/mol (0.3% of the static energy). "], "spin": {"net_unpaired_electrons": "0", "about": "No other spin of the crystal's own molecule was calculated."}, "sublimation": [{"change": "VOF3, crystal → VOF3, gas", "static_energy_kJ_per_mol": {"rev-vdW-DF2": 43.7, "r²SCAN-D4": 63.4, "r²SCAN+rVV10": 74.9, "PBE0-D4": 47.3, "range": "31.2 kJ/mol, 54% of their mean size"}, "enthalpy_at_298_K_kJ_per_mol": {"rev-vdW-DF2": 39.3, "r²SCAN-D4": 58.9, "r²SCAN+rVV10": 70.5, "PBE0-D4": 42.8, "range": "31.2 kJ/mol, 59% of their mean size"}, "entropy_at_298_K_and_1_bar_J_per_mol_K": 188, "zero_point_change_kJ_per_mol": -3.7}, {"change": "2 VOF3, crystal → V2F6O2 (the dimer), gas", "static_energy_kJ_per_mol": {"rev-vdW-DF2": 80.3, "r²SCAN-D4": 100.7, "r²SCAN+rVV10": 118.0, "PBE0-D4": 85.9, "range": "37.7 kJ/mol, 39% of their mean size"}, "enthalpy_at_298_K_kJ_per_mol": {"rev-vdW-DF2": 75.9, "r²SCAN-D4": 96.2, "r²SCAN+rVV10": 113.6, "PBE0-D4": 81.4, "range": "37.7 kJ/mol, 41% of their mean size"}, "entropy_at_298_K_and_1_bar_J_per_mol_K": 218, "zero_point_change_kJ_per_mol": -3.4}], "vapour_pressure_over_the_crystal": {"°C": [-150, -100, -50, 25], "log10_Pa": {"rev-vdW-DF2": [-2.2, 2.8, 5.6, 7.9], "r²SCAN-D4": [-10.6, -3.1, 1.0, 4.5], "r²SCAN+rVV10": [-15.5, -6.6, -1.7, 2.5], "PBE0-D4": [-3.7, 1.8, 4.7, 7.3], "range": [13.3, 9.4, 7.3, 5.4]}, "K_at_which_it_is_133_Pa_(1_Torr)": {"rev-vdW-DF2": 164, "r²SCAN-D4": 243, "r²SCAN+rVV10": 291, "PBE0-D4": 178, "range": "127 K, 58% of their mean size"}, "share_of_the_molecules_there": {"VOF3": {"rev-vdW-DF2": 1.0, "r²SCAN-D4": 1.0, "r²SCAN+rVV10": 1.0, "PBE0-D4": 1.0}, "V2F6O2 (the dimer)": {"rev-vdW-DF2": 8.7e-11, "r²SCAN-D4": 3.8e-07, "r²SCAN+rVV10": 7.1e-07, "PBE0-D4": 1.9e-10}}}, "parts_of_the_first_static_energy_kJ_per_mol": {"the_D4_term_of_r²SCAN-D4": 17.4, "the_D4_term_of_PBE0-D4": 35.9}, "in_rev-vdW-DF2": {"crystal": {"density_g_per_cm3": 3.024, "lowest_optical_modes_at_Γ_cm-1": "37 48 68 75 76 79 92 107 108 114 131 134", "space_group": "P2_1/c", "hall_symbol": "-P 2ybc", "cell_Å_and_degrees": [5.617, 5.15, 9.412, 90.0, 90.837, 90.0], "fractional_sites": "V 0.1709 0.4074 0.8775; F 0.1531 0.6318 0.0427; F 0.4066 0.5902 0.8134; F 0.0443 0.2829 0.7158; O 0.2946 0.1618 0.9450"}, "gas": {"VOF3": {"search": "The learned potential OrbMol-v2 relaxed 24 shaken starts, with its groups turned and its ligands swung about the metal. DFT relaxed the shape that it has in the crystal's start, and the potential's lowest. They ended within 0.3 kJ/mol.", "net_unpaired_electrons": 0, "ligand_atoms_at_bonding_distance": "V has 3 F and 1 O", "dipole_D": 0.46, "symmetry_within_0.3_Å": {"symmetry_number": 3}, "lowest_modes_cm-1": "198 198 249 299 299 704 794 794 1101", "structure_Å": "V -0.033 -0.021 0.026; F 1.117 0.703 1.109; F 0.735 -1.223 -0.967; F -0.792 1.192 -0.960; O -1.153 -0.731 0.890"}, "V2F6O2 (the dimer)": {"search": "The learned potential OrbMol-v2 relaxed 40 shaken starts, with its groups turned and its ligands swung about the metal. DFT relaxed the shape that it has in the crystal's start, and the potential's lowest. They ended within 0.3 kJ/mol.", "net_unpaired_electrons": 0, "ligand_atoms_at_bonding_distance": "V has 4 F and 1 O (×2)", "dipole_D": 0.0, "symmetry_within_0.3_Å": {"symmetry_number": 2}, "lowest_modes_cm-1": "41 46 72 147 148 189 194 244 246 282 288 307", "structure_Å": "V -0.869 1.000 -0.901; V 0.869 -1.000 0.901; F -0.048 1.911 -2.135; F -1.719 2.291 -0.102; F 0.048 -1.911 2.135; F 1.719 -2.291 0.102; F 0.719 -0.163 -0.875; F -0.719 0.163 0.875; O -1.960 0.130 -1.635; O 1.960 -0.130 1.635"}}}, "doubts": ["Some of these results are doubtful; see the notes after them."], "notes_on_the_results": {"doubts": ["The relaxed volume is unusually far from the measured one."]}, "run_times": ["rev-vdW-DF2 relaxation of a crystal and its cell in VASP (20 atoms): 335 s on 16 vCPUs (AMD EPYC).", "rev-vdW-DF2 force constants of a crystal by finite differences in VASP (80 atoms): 1,117 s on 16 vCPUs (AMD EPYC).", "phonons and free energies from the force constants, in Phonopy (20 atoms): 4 s on 4 vCPUs (AMD EPYC).", "single points on a crystal, up to r²SCAN+rVV10, in VASP (20 atoms): 270 s on 16 vCPUs (AMD EPYC).", "single points on a crystal, up to PBE0, in VASP (20 atoms): 4,230 s on 16 vCPUs (AMD EPYC).", "a search of a molecule's shapes, with the learned potential OrbMol-v2, 2 runs (5 to 10 atoms): 14 to 28 s each on 8 vCPUs (AMD EPYC).", "rev-vdW-DF2 relaxation of a molecule in VASP, 4 runs (5 to 10 atoms): 185 to 745 s each on 16 vCPUs (AMD EPYC).", "rev-vdW-DF2 force constants of a molecule by finite differences in VASP, 2 runs (5 to 10 atoms): 631 to 1,244 s each on 16 vCPUs (AMD EPYC).", "single points on a molecule, up to r²SCAN+rVV10, in VASP, 2 runs (5 to 10 atoms): 216 to 224 s each on 16 vCPUs (AMD EPYC, Intel Xeon).", "single points on a molecule, up to PBE0, in VASP, 2 runs (5 to 10 atoms): 153 to 160 s each on 16 vCPUs (AMD EPYC)."]}